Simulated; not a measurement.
{"title": "Later ligand exchange, on hydroxylated monoclinic HfO₂(-111), with 2.3 terminal OH and 2.3 bridging OH per nm²: first AlMe₃ monomer binds at O–H and loses Me as CH₄; and in this step the grafted group loses Me as CH₄ to another O–H", "sort": "later ligand exchange", "process": "Steps of this sort occur in a precursor's half-cycle of atomic layer deposition. These molecules and this surface are one of many combinations that were calculated for comparison, and need not be a working process.", "equation": "O–H* + O–AlMe₂* → (O)₂AlMe* + CH₄", "notation": "A star marks what is bound to the surface. The atoms before a grafted atom count the surface's hydrogens that its ligands have taken, and it may be bonded to more. Me is methyl.", "surface": "hydroxylated monoclinic HfO₂(-111), with 2.3 terminal OH and 2.3 bridging OH per nm², carrying the product of O–H* + AlMe₃ → O–AlMe₂* + CH₄. Its Al atom is bonded to one O and one OH of the face's own", "molecules": ["AlMe₃, trimethylaluminium (TMA)", "CH₄, methane"], "series": [{"series": "on several surfaces: first AlMe₃ monomer binds at X–H and loses Me as CH₄; and in this step the grafted group loses Me as CH₄ to another X–H", "what_changes": "the surface", "here": "hydroxylated monoclinic HfO₂(-111), with 2.3 terminal OH and 2.3 bridging OH per nm²"}, {"series": "on hydroxylated monoclinic HfO₂(-111), with 2.3 terminal OH and 2.3 bridging OH per nm²: first MMe₃ binds at O–H and loses Me as CH₄; and in this step the grafted group loses Me as CH₄ to another O–H", "what_changes": "the central atom M", "here": "Al"}, {"series": "on hydroxylated monoclinic HfO₂(-111), with 2.3 terminal OH and 2.3 bridging OH per nm²: first AlL₃ binds at O–H and loses L as HL; and in this step the grafted group loses L as HL to another O–H", "what_changes": "the ligand L", "here": "Me"}, {"series": "on hydroxylated monoclinic HfO₂(-111), with 2.3 terminal OH and 2.3 bridging OH per nm²: first a precursor of Al binds at O–H and loses Me as CH₄; and in this step the grafted group loses Me as CH₄ to another O–H", "what_changes": "the rest of the precursor", "here": "AlMe₃ monomer"}, {"series": "on hydroxylated monoclinic HfO₂(-111), with 2.3 terminal OH and 2.3 bridging OH per nm²: AlMe₃ monomer loses one Me after another, the first as it arrives from the gas", "what_changes": "the number of ligands already lost", "here": 1}], "method": {"slab": "The slab was cut from the bulk crystal, with 3 trilayers, of which the lowest is held. Water was split on it, at places that were sought with the learned potential PET-MAD and ranked in r²SCAN+rVV10. Its back has the same ending, which is held too. The cell has r²SCAN+rVV10's own lattice constants. A terminal OH can lean over to bridge two Hf at almost no change of energy, so an adsorbate can move it. On the like face of ZrO₂ every OH is bridging. For this record DFT relaxed all but the 45 held atoms of the slab's 134 (AlHf₃₆C₂H₁₇O₇₈), in a periodic cell of 11.87 by 12.09 Å at 114° (1.31 nm²) that is 27.5 Å high. Any DFT that went into making the slab beforehand, as for its lattice constants, was done in our DFT code, another plane-wave PAW code.", "dft": "Plane-wave PAW DFT in VASP 6.6.1, with a cutoff of 500 eV, the Γ point alone, Gaussian smearing of 0.01 eV and a dipole correction. Each gas is one molecule in a box, at the same cutoff. The PAW datasets are VASP's Al, C_GW_new, H_GW, Hf_sv_GW and O_GW_new, whose projectors are applied in real space on slabs. Structures were converged on r²SCAN+rVV10's own forces, to 0.03 eV/Å unless a doubt says otherwise, by our optimiser, in which a learned potential only chooses the next point. Each energy is then a single point from a fresh start, with its total moment held at a whole number. Where a closed shell on a slab had orbitals that polarise easily, or a narrow gap, a start with opposed moments was tried too, and a triplet if that won, if the gap was narrow or, in r²SCAN+rVV10, if one atom had filled and empty levels close together. A molecule with a small gap was tried at other total moments. Other methods began from r²SCAN+rVV10's moments, and on a slab kept an open shell's total. The lowest state is given, and that search can miss a lower one. The values in HSE06-D3(BJ), rev-vdW-DF2 and RPBE are such single points on r²SCAN+rVV10's structures, and not those methods' own minima or saddles. RPBE has no dispersion term, so can put a state that dispersion binds, as it does a large adsorbed molecule, far too high. Short launches in RPBE start each run, seed its spins, and print the charges of r²SCAN+rVV10's orbitals, which they then hold still. Their energies and forces, of which VASP can warn, aren't used.", "search": "Paths were searched with the potential PET-MAD (PET-MAD-S 1.6, learned from r²SCAN without spin), with D3(BJ) added. From 2 choices of reacting atoms it relaxed 195 poses with the bonds half made, tried to climb from 13 of them to saddles, and drove the bonds from 20 other starts, and found 33 paths, repeats included. A second learned potential made 133 further searches for saddles. 4 of the lowest paths were then tried in DFT. The record gives one that runs downhill from the gas if there is one, and otherwise the lowest, preferring those without side reactions. Each saddle has a negative curvature in DFT, and was followed down on both sides. A lower path, or another reaction altogether, may exist.", "zero_point_terms": "They are harmonic, from the vibrations of 13 atoms at and around the reacting bonds, with all the others held. Each is for r²SCAN+rVV10's own states, and needn't suit a method whose value is between others. DFT's are from central differences of 0.03 Å, which soften the turning of an X–H, so that a free H₂'s or HF's reads up to about 200i cm⁻¹. "}, "known_errors": ["This sort of step missed our check against measurements. Against 4 measured apparent activation energies, of silanes with silica's OH and of water with Al–CH₃, with zero-point terms added, r²SCAN+rVV10 was off by 0.27 eV on average (31% of their mean size), and too low in 2. On the same structures the error was 0.26 eV (30%) in HSE06-D3(BJ), 0.28 eV (33%) in rev-vdW-DF2, 0.48 eV (56%) in RPBE. Of 5 differences over 0.3 eV between those cases, r²SCAN+rVV10 had the right sign in 3, and was off by 0.45 eV (55%) on average. One reference was measured in supercritical CO₂, and one is our slope through two measured rates. No barrier of a metal precursor, or on a nitride, was checked. As a rough test of energies, one molecule's ligand exchanges in r²SCAN+rVV10 released this share of a whole cycle's measured heat, which includes the film's condensation: 72% for Al₂O₃. These checks, and any counts of repeated searches, are from calculations in our DFT code, another code. On our DFT code's structures for 81 cases, VASP's barriers and energies differed from that code's by a mean 0.016 eV in r²SCAN+rVV10 (1.4% of their mean size), by 0.009 eV or less in HSE06-D3(BJ) and RPBE (under 1%), and by 0.031 eV in rev-vdW-DF2 (3%). In the 38 quickest of 64 cases that were repeated whole, r²SCAN+rVV10's values differed by a median 0.013 eV (1%). But three of those searches ended with another path or site, and had values up to fourfold, or 1.5 eV, apart.", "In 97 random steps of this kind, searched with one potential, a second search with twice the tries found a path more than 0.1 eV lower, or one with no barrier, in 16, where barriers averaged 0.9 eV. Three slower ones hadn't ended, and neither search can find a mechanism that wasn't among its routes.", "In our DFT code, a finer k-mesh moved barriers and reaction energies by under 0.01 eV on average (under 1%), and by 0.17 eV at most.", "Energies are electronic ones, extrapolated to no smearing, with no zero-point, thermal or entropy terms and no spin–orbit coupling. They hold for this slab and coverage, and the slab's size wasn't varied for this case."], "reacting_bonds": {"site_and_mechanism": "at an OH bonded to one Al and one Hf, with that group's own hydrogen", "bonds_to_form": ["H118–C131"], "bonds_to_break": ["O121–H118", "Al126–C131"]}, "outcome": "One saddle was found on the path.", "values": [{"quantity": "barrier", "definition": "The energy of the saddle less that of the surface before the step.", "eV": {"r²SCAN+rVV10": 1.31, "HSE06-D3(BJ)": 1.36, "rev-vdW-DF2": 1.23, "RPBE": 1.2}, "agreement": "The slab's 3 methods with dispersion span 0.13 eV, or 10% of r²SCAN+rVV10's value.", "zero_point_term_to_add_eV": {"r²SCAN+rVV10": -0.13}}, {"quantity": "reverse barrier", "definition": "The energy of the saddle less that of the path's end.", "eV": {"r²SCAN+rVV10": 1.19, "HSE06-D3(BJ)": 1.25, "rev-vdW-DF2": 1.16, "RPBE": 1.23}, "agreement": "The slab's 3 methods with dispersion span 0.09 eV, or 8% of r²SCAN+rVV10's value.", "zero_point_term_to_add_eV": {"r²SCAN+rVV10": -0.12}}, {"quantity": "reaction energy", "definition": "The energy of the products apart less that of the surface before the step. It's negative where the step releases energy. The surface after was relaxed from this path's end, and may not be in its lowest form.", "eV": {"r²SCAN+rVV10": 0.3, "HSE06-D3(BJ)": 0.32, "rev-vdW-DF2": 0.22, "RPBE": -0.11}, "agreement": "The slab's 3 methods with dispersion agree on the sign, and span 0.10 eV, or 33% of r²SCAN+rVV10's value. RPBE, without dispersion, has the opposite sign to r²SCAN+rVV10.", "zero_point_term_to_add_eV": {"r²SCAN+rVV10": -0.04}}, {"quantity": "reaction energy to the lowest product found", "definition": "The same equation's energy, to the lowest product of a separate search over sites and conformers, which a learned potential proposed and DFT relaxed. No path to that product was calculated. This case's series take this value. Its route or site, before it relaxed: at an OH bonded to one Al and one Hf, with that group's own hydrogen. In it Hf108 is bonded to O82, O95, O115, O87, O110 and O113; O121 is bonded to Al126 and Hf97; Al126 is bonded to O121, O115, O112 and C131.", "eV": {"r²SCAN+rVV10": 0.12, "HSE06-D3(BJ)": 0.14, "rev-vdW-DF2": 0.0, "RPBE": -0.51}, "agreement": "The slab's 3 methods with dispersion span 0.14 eV, or 117% of r²SCAN+rVV10's value. RPBE, without dispersion, has the opposite sign to r²SCAN+rVV10."}, {"quantity": "reaction energy before anything leaves", "definition": "The energy of the path's end less that of the surface before the step.", "eV": {"r²SCAN+rVV10": 0.12, "HSE06-D3(BJ)": 0.11, "rev-vdW-DF2": 0.07, "RPBE": -0.04}, "agreement": "The slab's 3 methods with dispersion agree on the sign, and span 0.05 eV, or 42% of r²SCAN+rVV10's value. RPBE, without dispersion, has the opposite sign to r²SCAN+rVV10.", "zero_point_term_to_add_eV": {"r²SCAN+rVV10": -0.01}}, {"quantity": "desorption energy of what leaves", "definition": "The energy of the products apart less that of the path's end. It includes the surface's relaxation afterwards, and no barrier to it was searched for.", "eV": {"r²SCAN+rVV10": 0.18, "HSE06-D3(BJ)": 0.21, "rev-vdW-DF2": 0.15, "RPBE": -0.07}, "agreement": "The slab's 3 methods with dispersion agree on the sign, and span 0.06 eV, or 33% of r²SCAN+rVV10's value. RPBE, without dispersion, has the opposite sign to r²SCAN+rVV10.", "zero_point_term_to_add_eV": {"r²SCAN+rVV10": -0.03}}], "rate_constants": {"about": "log₁₀ of rates in s⁻¹ over one saddle at one site, by harmonic transition-state theory. Each takes its method's energies, and r²SCAN+rVV10's quantum vibrations of the atoms that the zero-point terms cover, with those under 50 cm⁻¹ raised to that. The spread is that of the methods with dispersion. It isn't the whole error, since tunnelling, other paths, anharmonic motion and the other atoms' entropy are left out. None is given where a barrier is too low for the theory, or from a molecule that the method binds by under 3kT. They haven't been checked against measurements, and aren't rates of growth or etching.", "tables": [{"of": "From the surface before the step over the saddle.", "rates": [{"celsius": 100, "log10_per_second": {"r²SCAN+rVV10": -2.8, "HSE06-D3(BJ)": -3.6, "rev-vdW-DF2": -1.7, "RPBE": -1.4}, "spread_in_decades": 1.9}, {"celsius": 200, "log10_per_second": {"r²SCAN+rVV10": 0.6, "HSE06-D3(BJ)": 0.0, "rev-vdW-DF2": 1.5, "RPBE": 1.8}, "spread_in_decades": 1.5}, {"celsius": 300, "log10_per_second": {"r²SCAN+rVV10": 2.8, "HSE06-D3(BJ)": 2.4, "rev-vdW-DF2": 3.6, "RPBE": 3.8}, "spread_in_decades": 1.2}, {"celsius": 400, "log10_per_second": {"r²SCAN+rVV10": 4.4, "HSE06-D3(BJ)": 4.0, "rev-vdW-DF2": 5.0, "RPBE": 5.3}, "spread_in_decades": 1.0}]}, {"of": "Backwards from the path's end over the saddle. The molecule can desorb instead, so this doesn't rank gases by how readily they react.", "rates": [{"celsius": 100, "log10_per_second": {"r²SCAN+rVV10": -2.8, "HSE06-D3(BJ)": -3.7, "rev-vdW-DF2": -2.4, "RPBE": null}, "spread_in_decades": 1.3}, {"celsius": 200, "log10_per_second": {"r²SCAN+rVV10": 0.2, "HSE06-D3(BJ)": -0.5, "rev-vdW-DF2": null, "RPBE": null}}, {"celsius": 300, "log10_per_second": {"r²SCAN+rVV10": null, "HSE06-D3(BJ)": 1.6, "rev-vdW-DF2": null, "RPBE": null}}, {"celsius": 400, "log10_per_second": {"r²SCAN+rVV10": null, "HSE06-D3(BJ)": 3.1, "rev-vdW-DF2": null, "RPBE": null}}]}]}, "notes": ["HSE06-D3(BJ)'s exact exchange is on VASP's coarser grid (PRECFOCK = Fast). "], "states": {"about": "All of these are r²SCAN+rVV10's, unless a key names another method. An atom's number is its place in the cell, and a bonded neighbour is any atom within about 1.3 times the sum of the covalent radii, which at a saddle can be a mere contact. Energies count from the surface before the step, with any arriving gas far away. An imaginary wavenumber is from DFT's curvature along a direction that the optimiser's model gave, so its size is roughly a lower limit. Stiff vibrations are the harmonic ones above 1300 cm⁻¹, of the atoms around the reacting bonds alone. A slab's gap and edges are those of the whole thin slab at its k-points, surface states and underside included, so they aren't the material's own. Where a molecule has no bound empty level, its LUMO is a state of its box. The dipole is the whole cell's, and is positive where its positive end is on top. Bader's charges are from VASP's smooth valence density, in basins that critic2 found, and in tests lay up to 0.23 e from those of our DFT code (about 6% of Si's, and 10% of H's). ", "in_order": [{"state": "the surface before the step", "is": "a minimum", "energy_eV": 0.0, "lengths_Å": {"H118–C131": 2.89, "O121–H118": 0.97, "Al126–C131": 1.95}, "bonded_neighbours_Å": {"H118": "O121 0.97", "O121": "H118 0.97, Al126 1.84, Hf97 2.17", "Al126": "O115 1.77, O121 1.84, C131 1.95, C127 2.02", "C131": "H133 1.10, H132 1.10, H134 1.10, Al126 1.95"}, "bader_charges_e": {"H118": 0.65, "O121": -1.42, "Al126": 2.38, "C131": -0.67}, "gap_eV": {"r²SCAN+rVV10": 4.37, "HSE06-D3(BJ)": 5.36}, "band_edges_from_the_vacuum_eV": {"r²SCAN+rVV10": {"highest_filled": -6.57, "lowest_empty": -2.2}, "HSE06-D3(BJ)": {"highest_filled": -7.18, "lowest_empty": -1.82}}, "dipole_e_Å": -0.01}, {"state": "the path's start", "is": "a minimum", "energy_eV": 0.0, "lengths_Å": {"H118–C131": 2.91, "O121–H118": 0.97, "Al126–C131": 1.95}}, {"state": "the saddle", "is": "a saddle", "energy_eV": 1.31, "lengths_Å": {"H118–C131": 1.43, "O121–H118": 1.26, "Al126–C131": 2.12}, "angles_deg": {"O121–H118–C131": 153, "Al126–C131–H118": 55}, "imaginary_wavenumber_per_cm": 1337, "bonded_neighbours_Å": {"H118": "Al126 1.76", "O121": "Al126 1.78, Hf97 2.03", "Al126": "H118 1.76, O115 1.76, O121 1.78, C127 1.95, C131 2.12", "C131": "H132 1.09, H134 1.10, H133 1.10, Al126 2.12"}, "bader_charges_e": {"H118": 0.42, "O121": -1.39, "Al126": 2.39, "C131": -0.62}, "gap_eV": {"r²SCAN+rVV10": 4.41, "HSE06-D3(BJ)": 5.39}, "dipole_e_Å": 0.1, "other_bonds_since_the_reactants": "Hf108–C127 parted"}, {"state": "the path's end", "is": "a minimum", "energy_eV": 0.12, "lengths_Å": {"H118–C131": 1.09, "O121–H118": 2.59, "Al126–C131": 3.35}, "bonded_neighbours_Å": {"H118": "C131 1.09", "O121": "Al126 1.71, Hf97 1.96", "Al126": "O121 1.71, O115 1.80, O95 1.94, C127 1.95", "C131": "H132 1.09, H134 1.09, H133 1.09, H118 1.09"}, "bader_charges_e": {"H118": -0.02, "O121": -1.41, "Al126": 2.4, "C131": 0.07}, "gap_eV": {"r²SCAN+rVV10": 4.4, "HSE06-D3(BJ)": 5.48}, "dipole_e_Å": -0.13, "other_bonds_since_the_reactants": "O95–Al126 formed, and Hf108–C127 parted"}, {"state": "the surface after the step", "is": "a minimum", "stiff_vibrations_per_cm": [1419, 1435, 2990, 3057, 3083], "bonded_neighbours_Å": {"O121": "Al126 1.71, Hf97 1.96", "Al126": "O121 1.71, O115 1.80, O95 1.92, C127 1.95"}, "bader_charges_e": {"O121": -1.42, "Al126": 2.4}, "gap_eV": {"r²SCAN+rVV10": 4.42, "HSE06-D3(BJ)": 5.49}, "band_edges_from_the_vacuum_eV": {"r²SCAN+rVV10": {"highest_filled": -6.78, "lowest_empty": -2.36}, "HSE06-D3(BJ)": {"highest_filled": -7.51, "lowest_empty": -2.02}}, "dipole_e_Å": -0.14, "other_bonds_since_the_reactants": "O95–Al126 formed, and Hf108–C127 parted"}, {"state": "the leaving gas", "is": "a molecule of CH₄", "lengths_Å": {"H118–C131": 1.09}, "bonded_neighbours_Å": {"H118": "C131 1.09", "C131": "H132 1.09, H133 1.09, H118 1.09, H134 1.09"}, "bader_charges_e": {"H118": -0.04, "C131": 0.02}, "homo_lumo_gap_eV": {"r²SCAN+rVV10": 9.69, "HSE06-D3(BJ)": 10.15}}]}, "structures": {"about": "Positions in Å of the reacting groups and the atoms that hold them, with the vacuum along +z. The slab is periodic in its plane, so two bonded atoms may be printed a cell apart. The minima and saddles are r²SCAN+rVV10's.", "the path's start": "O95 6.27 8.76 14.83; Hf97 8.25 9.29 14.74; O115 6.75 6.31 16.03; H118 8.87 8.76 17.24; O121 8.00 8.73 16.82; Al126 7.01 7.31 17.46; C127 5.09 7.77 17.89; C131 8.04 6.54 18.92; H132 8.20 7.24 19.76; H133 7.54 5.66 19.35; H134 9.03 6.20 18.60", "the saddle": "O95 6.26 8.75 14.80; Hf97 8.27 9.30 14.80; O115 6.70 6.39 16.08; H118 8.75 8.13 17.53; O121 8.07 8.88 16.77; Al126 7.12 7.51 17.38; C127 5.56 7.77 18.53; C131 8.90 7.01 18.41; H132 8.76 7.27 19.46; H133 8.65 5.95 18.26; H134 9.98 7.05 18.21", "the path's end": "O95 6.30 8.76 15.21; Hf97 8.38 9.33 14.83; O115 6.68 6.41 16.09; H118 9.07 7.19 18.55; O121 8.35 8.89 16.74; Al126 6.89 8.01 16.89; C127 5.55 8.20 18.29; C131 8.81 6.21 18.96; H132 8.33 6.33 19.93; H133 8.14 5.68 18.28; H134 9.72 5.63 19.08"}, "run_times": ["search for the lowest product with the learned potential PET-MAD and D3(BJ), 2 runs (134 to 139 atoms): 178 to 908 s each on 16 vCPUs (AMD EPYC, Intel Xeon).", "first guesses at the step's saddles with the learned potential PET-MAD and D3(BJ), 2 runs (134 to 139 atoms): 478 to 669 s each on 16 vCPUs (AMD EPYC, Intel Xeon).", "relaxations with a learned potential, and not DFT, 2 runs (129 to 134 atoms): 7 to 60 s each on one shared H100.", "checks of the proposed structures with the learned potential PET-MAD and D3(BJ), 3 runs (134 to 139 atoms): 60 to 157 s each on 8 vCPUs (AMD EPYC).", "r²SCAN+rVV10 relaxation in VASP, with the learned potential PET-MAD choosing the steps (126 atoms): 1,140 s on 16 vCPUs (Intel Xeon).", "r²SCAN+rVV10 single point in VASP, after a rough start in RPBE, 14 runs (126 to 134 atoms): 324 to 656 s each on 32 vCPUs (AMD EPYC, Intel Xeon).", "r²SCAN+rVV10 relaxation of a molecule in VASP, with the learned potential PET-MAD choosing the steps, 3 runs (5 to 13 atoms): 89 to 1,055 s each on 8 vCPUs (AMD EPYC).", "r²SCAN+rVV10 single point of a molecule in VASP, after a rough start in RPBE, 3 runs (5 to 13 atoms): 88 to 161 s each on 8 vCPUs (AMD EPYC).", "r²SCAN+rVV10 relaxation in VASP, with the learned potential PET-MAD choosing the steps, 10 runs (129 to 134 atoms): 478 to 3,193 s each on 32 vCPUs (AMD EPYC, Intel Xeon).", "search for the step's paths with the learned potential PET-MAD and D3(BJ) (134 atoms): 1,551 s on 16 vCPUs (Intel Xeon).", "searches for saddles and their ends with a learned potential, and not DFT, 3 runs (134 atoms): 10 to 158 s each on one shared H100.", "turning groups about their bonds, with no energies: 2 s on 4 vCPUs (AMD EPYC).", "r²SCAN+rVV10 search for saddles and their ends in VASP, with the learned potential PET-MAD choosing the steps (134 atoms): 9,436 s on 32 vCPUs (Intel Xeon).", "rev-vdW-DF2 single point in VASP, after a rough start in RPBE, 5 runs (129 to 134 atoms): 401 to 795 s each on 16 vCPUs (AMD EPYC, Intel Xeon).", "RPBE single point in VASP, after a rough start in RPBE, 5 runs (129 to 134 atoms): 330 to 752 s each on 16 vCPUs (AMD EPYC, Intel Xeon).", "HSE06-D3(BJ) single point in VASP, after a rough start in RPBE, 5 runs (129 to 134 atoms): 1,485 to 4,475 s each on 32 vCPUs (AMD EPYC).", "rev-vdW-DF2 single point of a molecule in VASP, after a rough start in RPBE (5 atoms): 36 s on 8 vCPUs (AMD EPYC).", "RPBE single point of a molecule in VASP, after a rough start in RPBE (5 atoms): 19 s on 8 vCPUs (Intel Xeon).", "HSE06-D3(BJ) single point of a molecule in VASP, after a rough start in RPBE (5 atoms): 31 s on 8 vCPUs (AMD EPYC).", "r²SCAN+rVV10 force constants by finite differences in VASP, 4 runs (129 to 134 atoms): 8,110 to 10,406 s each on 32 vCPUs (AMD EPYC, Intel Xeon).", "r²SCAN+rVV10 force constants by finite differences in VASP (5 atoms): 651 s on 8 vCPUs (AMD EPYC)."]}